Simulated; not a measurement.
{"formula": "Lu2O3", "space_group": "Ia-3", "property": "the elastic constants, and the bulk, shear and Young's moduli", "method": {"name": "small strains, starting from the crystal as relaxed in revPBE+D3", "program": "our DFT code", "run_in": "revPBE+D3", "as_run": ["Our DFT code strained the relaxed crystal, in revPBE+D3."], "in_general": "The cell is strained slightly along each independent direction, its atoms are relaxed, and the elastic constants are read from the stresses, in the ground state's own method and magnetic order. The moduli are Hill's means for a dense polycrystal at 0 K. They say how a perfect crystal gives at first, and nothing of when it yields or breaks. Our DFT code, VASP or ABINIT gives the forces and stresses, and our own scripts fit the constants to them. Outside our DFT code they also relax the atoms, and they correct VASP's stress for its cutoff."}, "notes": ["Our DFT code strained the relaxed crystal, in revPBE+D3."], "values": {"bulk_modulus_in_GPa": 151, "shear_modulus_in_GPa": 68, "Young's_modulus_in_GPa": 178}, "structure": {"cell": {"a": 10.394}, "sites": [["Lu", "8a", 0, 0, 0], ["Lu", "24d", 0.283, 0, 0.25], ["O", "48e", 0.0972, 0.1424, 0.6296]], "relaxed_in": "revPBE+D3", "starting_structure": "a published one from the Crystallography Open Database, whose coordinates are uncertain"}, "notes_on_the_results": {"notes": ["Elastic constants in GPa (atoms relaxed under strains of about 1%): C₁₁ = 228, C₁₂ = 112, C₄₄ = 75.9.", "A polycrystal, by Hill's mean: bulk modulus 151 GPa, shear modulus 68.1 GPa, Young's modulus 178 GPa, Poisson's ratio 0.30."]}, "run_times": {"this_calculation": ["Our DFT code, revPBE+D3 relaxation in a fixed cell for the elastic constants, 3 runs (40 atoms, 32 k-points): from 18 s (3 steps) to 51 s (4 steps) on 16 vCPUs, summing to 2.0 min."]}}